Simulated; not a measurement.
{"formula": "TiV2O7", "space_group": "Pa-3", "property": "orbital make-up of the electronic states", "method": {"name": "r²SCAN, with Löwdin's projections of the states", "program": "our DFT code", "known_error": "In our tests on 61 crystals, our DFT code and VASP agreed within 0.05 eV on a centre and 1 point on a share nine times in ten, but another choice of orbitals often changes a share by 10 to 60% of itself, and typically moves a centre by 0.1 eV, or by 0.3 for an early metal's d and 0.7 for a metal's p."}, "notes": ["Our DFT code projects the states on free atoms' orbitals, made orthogonal by Löwdin's method, and our own script averages over energy, so counts and shares are approximate.", "A shell's centre is the mean energy of the middle 80% of its filled states, over all its element's atoms, and its marks are the means around their 10% and 90% points. Its count includes its share of the bonds, so a formally empty shell has one too.", "What a shell has below the lowest energy that is counted, as in the 2s bands of N, O and F, is left out, so its count can be short.", "Energies are from the valence-band top, and states are counted down to −12 eV. A shell may have gaps between its marks, so its centre is a mean and needn't be a level. Weight in a distant band can pull a mark far out, and the centre too.", "The shares of the highest filled and the lowest empty state are means over any states that are degenerate with them. Those within 0.3 eV can differ, since a flatter band nearby can outweigh that state.", "The rest of the states lies in shells that aren't named, such as most elements' outer s, or in no orbital, as between the atoms. Most metals' empty p shells aren't projected on, so their neighbours' counts and shares take in part of that weight.", "The remaining notes are on the crystal's structure and ground state.", "In our tests on thirteen oxides of pentavalent V, the gap in r²SCAN was from 13% narrower than the measured one to 30% wider, and more often wider."], "values": {"filled_shells": {"Ti 3d": {"electrons_per_atom": 1.9, "centre_eV": -3.27, "lower_mark_eV": -4.3, "upper_mark_eV": -1.4}, "V 3d": {"electrons_per_atom": 2.9, "centre_eV": -3.27, "lower_mark_eV": -4.3, "upper_mark_eV": -1.7}, "O 2p": {"electrons_per_atom": 4.8, "centre_eV": -2.2, "lower_mark_eV": -4.2, "upper_mark_eV": -0.4}}, "shares_within_0.3_eV_of_the_valence_band_top_percent": {"O 2p": 96, "V 3d": 2, "Ti 3d": 1, "the rest": 1}, "shares_within_0.3_eV_of_the_conduction_band_bottom_percent": {"V 3d": 51, "Ti 3d": 41, "O 2p": 7, "the rest": 1}, "shares_of_the_highest_filled_state_percent": {"O 2p": 97, "V 3d": 1, "Ti 3d": 1, "the rest": 1}, "shares_of_the_lowest_empty_state_percent": {"V 3d": 55, "Ti 3d": 42, "O 2p": 3}}, "structure": {"cell": {"a": 8.566}, "sites": [["Ti", "4a", 0, 0, 0], ["V", "8c", 0.3812, 0.3812, 0.3812], ["O", "4b", 0.5, 0.5, 0.5], ["O", "24d", 0.0643, 0.6933, 0.4013]], "relaxed_in": "r²SCAN", "starting_structure": "a calculated one from the Materials Project"}, "ground_state": {"method": "r²SCAN", "program": "our DFT code", "energy_above_hull_meV_per_atom": 0, "magnetic_order": "none"}, "run_times": {"this_property": ["Our DFT code, r²SCAN single point with density of states (40 atoms, 3×3×3 k-mesh, 7×7×7 k-mesh for the density of states): 34 s on 16 vCPUs (AMD EPYC)."]}}